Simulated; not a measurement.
{"material": "4 layers of WSe₂, stacked as AbA BcB CbC AcA", "series": ["4 layers of WSe₂: the stacking changes"], "method": "Plane-wave PAW DFT in VASP, with static nuclei and a dipole correction, for a free-standing stack. It's relaxed in r²SCAN+rVV10 at 380 eV and 12×12 k-points, and again in each of rev-vdW-DF2, optB86b-vdW and LDA, on that method's own lattice. The lattice is the lone layer's. HSE06-D3(BJ) gives single points on the r²SCAN+rVV10 structures, at 350 eV and 6×6 k-points. Levels are generalised Kohn–Sham ones, on the mesh and the lines of symmetry, or for HSE06 on its mesh and at the main method's edges and valleys. Spin–orbit coupling is left out unless it's named, and starts with spin were tried in r²SCAN+rVV10. Each layer's type of structure is assumed, and it may never have been made in that form. The stacking is chosen, and keeps its threefold symmetry. It needn't be the lowest. The FFT grids are set by hand, so that compared runs share them, and VASP warns wherever one is under its accurate size.", "definitions": "A stacking's letters are its planes' sites from the bottom, with capitals for the anions and a space between layers. Two layers are parallel if the sites run the same way from the first plane of each to its second. The binding energy is against the layers alone on the same lattice, per area of one interface, and a spacing is between the facing planes of atoms. The potential's step is the electrostatic potential in the vacuum above less that below, and so is positive where the dipole points up. An electron's vacuum level is that much higher below than above. The polarisation is the dipole per area, which is ε₀ times the step. The moved electrons are those that cross the middle of a gap as the layers are put together.", "known_errors": ["Against measurements, r²SCAN+rVV10's mean absolute error, as a share of their mean, is 16% for the steps of BN's and four dichalcogenides' parallel stacks of 2 to 6 layers (chiefly Wang et al., arXiv:2108.07659, and Cao et al., arXiv:2407.20303; 14 values, mostly too low; 18% in changes between like cases, with 13 of 16 the right way; mark met); 0.3% for hexagonal layers' lattice constants, against their bulk crystals' (11 values, mostly too high; 2.2% in changes between like cases, with 53 of 53 the right way; mark met); 1.6% for the distances between layers' middles, against their bulk crystals' (13 values, mostly too high; 3.4% in changes between like cases, with 67 of 67 the right way; mark met). The marks are our own, and were set beforehand.", "r²SCAN+rVV10's steps are 10% off measured ones in bilayers and 20% in thicker stacks, for BN and dichalcogenides. It puts MoS₂'s above those of WS₂, MoSe₂ and WSe₂, where the one study of all four puts it lowest.", "The LDA has no long-range dispersion. Its binding energies in an early sample of bilayers differ from r²SCAN+rVV10's by 34% (144 cases, mostly below, and 50% at worst).", "Band edges and gaps weren't checked against measurements. These methods' gaps, HSE06's included, are usually under a free layer's quasiparticle gap."], "layers": [{"layer": "WSe₂", "structure": "trigonal prismatic (H)", "r²SCAN+rVV10": {"own_lattice_constant_A": 3.303, "strain_percent": 0.0, "size_of_its_own_step_V": 0.0}}], "each_layer_against_the_one_below": ["parallel", "antiparallel", "parallel"], "lattice_constant_A": {"r²SCAN+rVV10": 3.303, "rev-vdW-DF2": 3.299, "optB86b-vdW": 3.297, "LDA": 3.252}, "binding_energy_meV_per_A2": {"r²SCAN+rVV10": 22.04, "LDA": 12.79}, "spacings_from_the_bottom_A": {"r²SCAN+rVV10": [3.278, 3.259, 3.278], "rev-vdW-DF2": [3.183, 3.175, 3.183], "optB86b-vdW": [3.198, 3.189, 3.198], "LDA": [3.082, 3.07, 3.082]}, "potential's_step_mV": {"r²SCAN+rVV10": 0.0, "rev-vdW-DF2": 0.0, "optB86b-vdW": 0.0, "LDA": 0.0, "HSE06-D3(BJ)": -0.1}, "methods_agree_on_its_sign": "too small to tell", "polarisation_pC_per_m": {"r²SCAN+rVV10": 0.0, "rev-vdW-DF2": 0.0, "optB86b-vdW": 0.0, "LDA": 0.0, "HSE06-D3(BJ)": -0.001}, "rise_of_the_mean_potential_at_the_atoms_from_each_layer_to_the_next_mV": {"r²SCAN+rVV10": [-39.8, 0.0, 39.8], "rev-vdW-DF2": [-42.0, 0.0, 42.0], "rev-vdW-DF2 with spin–orbit coupling": [-41.8, 0.0, 41.8], "optB86b-vdW": [-40.2, 0.0, 40.2], "LDA": [-50.5, 0.0, 50.5], "HSE06": [-36.7, 0.0, 36.7]}, "electrons_moved_up_across_each_gap_1e12_per_cm2": {"r²SCAN+rVV10": [1.34, 0.0, -1.34]}, "gap_eV": {"r²SCAN+rVV10": 1.278, "rev-vdW-DF2": 1.085, "rev-vdW-DF2 with spin–orbit coupling": 0.984, "optB86b-vdW": 1.112, "LDA": 1.003, "HSE06": 1.673}, "valence_and_conduction_edges_against_the_vacuum_above_eV": {"r²SCAN+rVV10": [-5.046, -3.768], "rev-vdW-DF2": [-5.06, -3.975], "rev-vdW-DF2 with spin–orbit coupling": [-5.006, -4.022], "optB86b-vdW": [-5.027, -3.915], "LDA": [-5.028, -4.025], "HSE06": [-5.225, -3.552]}, "their_places": {"r²SCAN+rVV10": ["Γ, with 9%, 41%, 41% and 9% on the layers from the bottom", "0.53 of the way from Γ to K, with 16%, 34%, 34% and 16% on the layers from the bottom"], "rev-vdW-DF2 with spin–orbit coupling": ["Γ, with 9%, 41%, 41% and 9% on the layers from the bottom", "0.56 of the way from Γ to K, with 20%, 30%, 30% and 20% on the layers from the bottom"], "HSE06": ["Γ, with 9%, 41%, 41% and 9% on the layers from the bottom", "0.53 of the way from Γ to K, with 16%, 34%, 34% and 16% on the layers from the bottom"]}, "r²SCAN+rVV10_structure": {"cell_A": [[2.8606, -1.6516, 0.0], [2.8606, 1.6516, 0.0], [0.0, 0.0, 37.0]], "fractional_positions": {"Se": "0.0000 0.0000 0.1871; 0.0000 0.0000 0.2772; 0.3333 0.3333 0.3658; 0.3333 0.3333 0.4560; 0.6667 0.6667 0.5440; 0.6667 0.6667 0.6342; 0.0000 0.0000 0.7228; 0.0000 0.0000 0.8129", "W": "0.3333 0.3333 0.2321; 0.6667 0.6667 0.4109; 0.3333 0.3333 0.5891; 0.6667 0.6667 0.7679"}}, "run_times": ["r²SCAN+rVV10 relaxation in VASP, 3 runs (3 atoms): 64 to 145 s each on 8 vCPUs (AMD EPYC).", "r²SCAN+rVV10 relaxation in VASP (12 atoms): 455 s on 16 vCPUs (AMD EPYC).", "r²SCAN+rVV10 single point and bands in VASP (12 atoms): 220 s on 32 vCPUs (AMD EPYC).", "rev-vdW-DF2 relaxation in VASP, 3 runs (3 to 12 atoms): 63 to 529 s each on 8 vCPUs (AMD EPYC).", "rev-vdW-DF2 single point and bands in VASP (12 atoms): 131 s on 16 vCPUs (AMD EPYC).", "rev-vdW-DF2 single point and bands with spin–orbit coupling in VASP (12 atoms): 486 s on 32 vCPUs (AMD EPYC).", "optB86b-vdW relaxation in VASP, 3 runs (3 to 12 atoms): 81 to 314 s each on 8 vCPUs (AMD EPYC, Intel Xeon).", "optB86b-vdW single point and bands in VASP (12 atoms): 166 s on 16 vCPUs (AMD EPYC).", "LDA relaxation in VASP, 3 runs (3 to 12 atoms): 29 to 266 s each on 8 vCPUs (AMD EPYC, Intel Xeon).", "LDA single point and bands in VASP (12 atoms): 118 s on 16 vCPUs (AMD EPYC).", "r²SCAN+rVV10 single points with spin in VASP (12 atoms): 835 s on 16 vCPUs (AMD EPYC).", "r²SCAN+rVV10 single points of the layers, together and alone, in VASP (12 atoms): 403 s on 16 vCPUs (AMD EPYC).", "HSE06-D3(BJ) single point in VASP (12 atoms): 1,445 s on 32 vCPUs (AMD EPYC)."]}